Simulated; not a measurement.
{"fragment": "CH3", "formula": "CH3", "face": "MnP-type RhSi(011)", "about": "Part of a network of reactions for the thermal atomic layer deposition of RhSi on itself. The slab was cut from the crystal at rev-vdW-DF2's lattice (a = 5.570, b = 3.107, c = 6.393 Å), and is 7.0 Å thick, with its lowest 50% of atoms held and Si outermost. In rev-vdW-DF2 it had the lowest surface energy of 38 endings of 9 low-index faces that aren't polar, each in its smallest cell, at chemical potentials midway between those of the film's equilibria with its two neighbouring solids. In rev-vdW-DF2's tests of this slab with Cl, CO and an adatom, a finer k-mesh than the energies' moved an energy of adsorption by up to 0.02 eV (1.2%), and more held layers by 0.05 eV (3.8%), where the percentages are of those energies' mean size. The film is taken to be this form of the crystal, though it may grow in another, or be amorphous.", "method": "Plane-wave PAW DFT. rev-vdW-DF2 made the structures and vibrations, from starts that learned potentials proposed, and r²SCAN+rVV10, optB88-vdW and RPBE are single points on those structures. optB88-vdW is close kin to rev-vdW-DF2, so their agreement shows little, and RPBE has no dispersion, so it binds large fragments too weakly. A star marks what is adsorbed. Each fragment is alone in its cell on a clean face, where a film that grows is crowded and rough. Energies are electronic, with no zero-point energy unless they say so. The slab is Rh48Si48, with its lowest 48 atoms held, in a cell of 1.58 nm² by 22.5 Å, with a dipole correction. Its k-mesh is 2×2 shifted for structures and 2×2 shifted for energies, which are extrapolated from a Gaussian smearing of 0.2 eV. Each energy had a search for lower electronic states. rev-vdW-DF2's also tested for a magnet, and the other methods have spin only where it found one. Free molecules and solids were relaxed in rev-vdW-DF2 too, in cells and meshes of their own, and each method has one cutoff for them and the slab. Atoms count as bonded within 1.22 times the sum of their covalent radii plus 0.1 Å, and hollows of different stacking aren't told apart. Wavenumbers are with the slab held still, so by the reduced mass the stretch of a bond to one of its atoms is too low, by up to about half where that atom is much the lighter.", "search": "The learned potential PET-MAD relaxed 32 starts, which were made by docking it at random sites. It then tried 16 changes to the lowest. Another learned potential relaxed 96 more starts. DFT relaxed 2 of the proposed structures.", "known_errors": ["Against 9 binding energies of H, O and small molecules on Ru, Rh and Ir, derived from measurements, the mean absolute error was 0.33 eV (29% of the mean size) in rev-vdW-DF2, 0.49 (43%) in r²SCAN+rVV10, 0.33 (29%) in optB88-vdW and 0.29 (25%) in RPBE. In rev-vdW-DF2, all of them were too strong. RPBE's error is mostly that of NH₃ and two alkanes, which it binds too weakly or not at all. In rev-vdW-DF2, 7 differences between them of over 0.2 eV (0.61 on average) were 25% off, and 100% had the right sign. So rev-vdW-DF2 missed our pass mark (0.2 eV and 25%, with differences under 50% off and 85% right in sign). Trends between faces are barely tested. No measured case had a halogen, a precursor or a large ligand, or was on Mo or a compound.", "A random 75 early fragments were searched again, about three times as hard and from another seed. In rev-vdW-DF2 that found a state over 0.1 eV lower (3% of a mean formation energy) in 6 of them, by at most 0.8 eV. The larger ones among them had had about 50 to 65 starts on PET-MAD, where later ones have 112."], "adsorption_energy_eV": {"reaction": "CH3(g) → CH3*", "unpaired_electrons_in_the_gas": 1, "rev-vdW-DF2": -2.63, "r²SCAN+rVV10": -2.59, "optB88-vdW": -2.62, "RPBE": -2.25, "range": "0.38 eV, 15% of their mean size (0.04 eV without RPBE)", "signs": "agree"}, "formation_energy_eV": {"reaction": "CH4(g) → CH3* + 0.5 H2(g)", "rev-vdW-DF2": -0.17, "r²SCAN+rVV10": -0.24, "optB88-vdW": -0.21, "RPBE": 0.12, "range": "0.36 eV, 195% of their mean size (0.07 eV without RPBE)", "signs": "differ, but only by RPBE's"}, "desorption": {"about": "Whole, by detailed balance with an ideal gas, assuming that every collision sticks with no barrier, on 15 sites a nm². It may react sooner. The adsorbate's atoms vibrate harmonically on a rigid slab, with imaginary modes and those under 50 cm⁻¹ raised to that, which understates the entropy of what is loosely bound.", "°C": [200, 300, 400], "rev-vdW-DF2_zero_point_change_on_adsorbing_eV": 0.16, "free_energy_of_adsorption_at_10_Pa_eV": {"rev-vdW-DF2": [-1.42, -1.19, -0.96], "r²SCAN+rVV10": [-1.37, -1.14, -0.91], "optB88-vdW": [-1.41, -1.18, -0.95], "RPBE": [-1.04, -0.81, -0.58]}, "log10_rate_constant_per_s": {"rev-vdW-DF2": [-10.8, -6.2, -3.0], "r²SCAN+rVV10": [-10.3, -5.8, -2.6], "optB88-vdW": [-10.7, -6.1, -2.9], "RPBE": [-6.7, -2.8, -0.1], "range": [4.1, 3.4, 2.9], "range_without_RPBE": [0.5, 0.4, 0.4]}}, "in_rev-vdW-DF2": {"bonded": "C to 1 Si", "bonds_to_the_slab_Å": {"C1–Si(s)": [1.89]}, "own_bonds_Å": {"C1–H2": 1.1, "C1–H3": 1.1, "C1–H4": 1.1}, "bader_charge_e": -0.64, "bader_charges_e": {"C1": -0.7, "H2": 0.02, "H3": 0.02, "H4": 0.03}, "work_function_eV": {"clean": 4.84, "with_it": 4.78}, "largest_move_of_a_slab_atom_Å": 0.28, "wavenumbers_cm-1": "70 110 137 532 704 736 1206 1386 1390 2930 3013 3019", "structure_Å": "C1 0.00 0.00 2.14; H2 -0.06 1.00 2.61; H3 -0.76 -0.66 2.60; H4 1.00 -0.42 2.34; Si(s) -0.27 0.14 0.28"}, "run_times": ["a search for a fragment's poses with the learned potential PET-MAD (100 atoms): 172 s on 16 vCPUs (AMD EPYC).", "relaxations with a learned potential, and not DFT (100 atoms): 11 s on one shared H100.", "rev-vdW-DF2 relaxation of a slab, 3 runs (96 to 100 atoms): 34 to 218 s each on 16 vCPUs (AMD EPYC).", "rev-vdW-DF2 single point on a slab, with a search for lower electronic states, 3 runs (96 to 100 atoms): 20 to 224 s each on 16 vCPUs (AMD EPYC).", "r²SCAN+rVV10 single point on a slab, with a search for lower electronic states, 2 runs (96 to 100 atoms): 98 to 135 s each on 16 vCPUs (AMD EPYC).", "optB88-vdW single point on a slab, with a search for lower electronic states, 2 runs (96 to 100 atoms): 34 to 47 s each on 16 vCPUs (AMD EPYC).", "RPBE single point on a slab, with a search for lower electronic states, 2 runs (96 to 100 atoms): 19 to 51 s each on 16 vCPUs (AMD EPYC).", "rev-vdW-DF2 force constants of an adsorbate by finite differences in the DFT code (100 atoms): 1,554 s on 16 vCPUs (Intel Xeon)."]}